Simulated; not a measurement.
{"formula": "Ag5InF8", "space_group": "C2/m", "property": "relaxed structure and formation energy", "method": {"name": "r²SCAN", "program": "dft", "known_error": "On oxides and halides in our tests, it missed measured formation enthalpies by 0.07 eV per atom and volumes by 1% on average. Its competing phases and elements may have used any of our builds. Put on one zero, their energies agreed within 0.13 meV per atom in nine of ten, but about one magnetic run in fifty ended in another state."}, "notes": ["The hull is built from a list of measured and predicted phases of these elements, in the same method. Most of those were relaxed by a learned potential and then loosely by DFT, which in a few left the potential's cell as it was.", "In our tests the cohesive energies of 22 transition metals missed by 0.4 eV per atom on average, and a compound carries its elements' errors in proportion.", "A label such as Ag1 counts that element's sites, in the structure's order.", "The formation energy is relative to fcc Ag, tetragonal In and F₂ molecules.", "r²SCAN puts Cu's and Ag's filled d levels too high, so such a compound's gap is typically 1 to 2 eV too narrow, and can close."], "values": {"formation_energy_eV_per_atom": -1.602, "energy_above_hull_meV_per_atom": 42, "cohesive_energy_eV_per_atom": 3.3, "band_gap_eV": 0.9, "gap_is_direct": true, "least_direct_gap_eV": 0.9, "density_g_per_cm3": 6.11, "volume_Å3_per_atom": 15.65, "magnetic_order": "none", "dimensions_of_bonding": 3, "is_polar": false, "nearest_neighbours_Å": {"In–F": 2.09, "Ag–F": 2.32}, "neighbours": {"Ag1": "6 F (2 at 2.34 and 4 at 2.59 Å) and 4 Ag at 3.06 Å", "Ag2": "6 F (2 at 2.32, 2 at 2.50 and 2 at 2.59 Å) and 2 Ag at 3.06 Å", "Ag3": "5 F (1 at 2.37, 3 at 2.39 and 1 at 2.54 Å) and 1 Ag at 2.99 Å", "In": "6 F at 2.09 Å [InF₆ octahedron, angles 85 to 95°]", "F1 and F3": "1 In at 2.09 Å and 3 Ag at 2.39 to 2.59 Å", "F2": "5 Ag at 2.32 to 2.54 Å"}, "shortest_distances_of_other_pairs_Å": {"Ag–In": 3.51}, "lowest_mixture_of_other_formulas": [{"formula": "Ag2InF5", "space_group": "Pnma", "share_of_atoms": 0.571, "formation_energy_eV_per_atom": -2.009, "structure_is_from": "Alexandria"}, {"formula": "AgF", "space_group": "P6_3/mmc", "share_of_atoms": 0.429, "formation_energy_eV_per_atom": -1.159, "structure_is_from": "our own calculations"}], "energy_above_that_mixture_meV_per_atom": 42}, "structure": {"cell": {"a": 9.664, "b": 7.501, "c": 7.235, "beta": 123.35}, "sites": [["Ag", "2a", 0, 0, 0], ["Ag", "4e", 0.25, 0.25, 0], ["Ag", "4i", 0.3977, 0, 0.5967], ["In", "2c", 0, 0, 0.5], ["F", "4i", 0.2465, 0, 0.7699], ["F", "4i", 0.2899, 0, 0.2132], ["F", "8j", 0.0499, 0.1884, 0.332]], "relaxed_in": "r²SCAN", "before_relaxation": {"source": "a calculated one from the Alexandria database", "space_group": "C2/m", "cell": {"a": 10.2, "b": 7.58, "c": 7.229, "beta": 121.53}, "sites": [["Ag", "2a", 0, 0, 0], ["Ag", "4e", 0.25, 0.25, 0], ["Ag", "4i", 0.4025, 0, 0.5967], ["In", "2c", 0, 0, 0.5], ["F", "4i", 0.2362, 0, 0.7454], ["F", "4i", 0.2858, 0, 0.2066], ["F", "8j", 0.0363, 0.1911, 0.3166]]}}, "notes_on_the_results": {"notes": ["DFT reaches this structure both by itself and after a learned potential has taken the relaxation's first steps. No distortion of lower symmetry was looked for, except any that an order of spins or orbitals brings, so the crystal may be unstable against one.", "Through its 6 F, Ag1 shares edges with 4 Ag and 2 In, and corners with 8 Ag (Ag–F–Ag 112 to 174°). Through its 6 F, Ag2 shares edges with 6 Ag and 2 In, and corners with 4 Ag (Ag–F–Ag 124 to 126°). Through its 5 F, Ag3 shares edges with 3 Ag, and corners with 8 Ag (Ag–F–Ag 112 to 174°) and 3 In. Through its 6 F, In shares edges with 6 Ag, and corners with 6 Ag.", "Another structure of this formula, one built by analogy with a form of ErAg₅F₈, in space group I-4, lies 28 meV per atom below the crystal. That structure has a formation energy of −1.630 eV per atom and 13.1 Å³ per atom, and is listed with 14 atoms in its primitive cell. On its own mesh of k-points, that structure's gap is 0.5 eV in r²SCAN (a full calculation, which looks between those k-points, may find it up to 1 eV narrower, or closed).", "The AgF in the mixture lies 20 meV per atom below a measured form, which is in space group Fm-3m (COD 9008598).", "No lower state came from starting with parallel or opposed spins.", "The band gap is direct, at Γ."]}, "run_times": {"relaxation_and_ground_state": ["The learned potential PET-MAD, first guess at the structure, which DFT may not use (14 atoms): 11 s on 4 vCPUs (Intel Xeon).", "r²SCAN single point, 5 runs (14 atoms): from 12 s (60 k-points, light settings) to 27 s (180 k-points) on 4 vCPUs (AMD EPYC), summing to 86 s.", "r²SCAN single point, 3 runs (14 atoms): from 11 s (6×6×6 k-mesh) to 12 s (60 k-points, spin-polarised, light settings) on 16 vCPUs (AMD EPYC), summing to 34 s.", "r²SCAN relaxation, 2 runs (14 atoms): 8 s (80 k-points, 8 steps) and 9 s (45 k-points, 2 steps) on 16 vCPUs (AMD EPYC).", "r²SCAN relaxation (14 atoms, 36 k-points, 7 steps): 21 s on 4 vCPUs (AMD EPYC).", "r²SCAN single point with band energies (14 atoms, 100 k-points, bands at 194 k-points): 20 s on 16 vCPUs (AMD EPYC).", "r²SCAN single point with band energies (14 atoms, 100 k-points, bands at 15 k-points): 17 s on 4 vCPUs (AMD EPYC).", "Together these used 28 vCPU-minutes."]}}